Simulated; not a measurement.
{"material": "amorphous C₈₃H₁₇ at 1.867 g/cm³", "nominal_atomic_percent": {"C": 83.0, "H": 17.0}, "how_its_cells_were_made": "Learned potentials (NEPs) cooled 6 melts of about 115 atoms (starting temperature 4000 K) at 35 to 560 K/ps, at the stated density. Of several coolings of each, the amorphous one of lowest energy was annealed by the learned potential PET-MAD. The amorphous ones were 5 from NEP89. VASP, in r²SCAN+rVV10 without spin, then relaxed each glass's atoms at 0 K. Springs hindered gas molecules from forming while it was hot. The density is an input. So fast a quench leaves far more dangling bonds than a real film has, and the composition may really crystallise or unmix.", "remarks": ["Some of these results are doubtful; see the notes after them."], "cell": "Number 3 of 5. One cell's values scatter about the glass's.", "atoms_in_the_cell": {"C": 97, "H": 20}, "structure": {"method": "A learned potential's quench, last relaxed in r²SCAN+rVV10 by our DFT code.", "cubic_cell_side_angstrom": 10.177, "positions_angstrom": {"C": [[6.78, 6.12, 3.04], [2.06, 9.95, 6.15], [9.23, 5.48, 2.62], [2.61, 9.67, 1.53], [8.67, 7.11, 4.38], [2.96, 0.53, 2.51], [9.24, 0.79, 1.13], [3.02, 8.3, 1.31], [9.54, 2.6, 6.88], [3.74, 0.75, 7.81], [5.43, 7.7, 7.95], [6.77, 7.03, 0.73], [9.77, 5.06, 7.39], [9.61, 1.89, 9.16], [4.02, 0.96, 3.3], [3.71, 5.2, 1.82], [3.67, 1.19, 9.11], [4.43, 2.86, 0.51], [2.62, 8.14, 4.64], [7.77, 3.58, 2.22], [1.36, 3.56, 8.24], [7.86, 5.13, 2.13], [2.42, 0.88, 7.11], [5.67, 3.26, 5.06], [4.33, 2.98, 4.9], [7.7, 9.63, 2.16], [4.92, 4.58, 2.19], [8.32, 1.75, 7.27], [8.68, 5.69, 10.0], [1.19, 8.03, 9.91], [1.1, 2.49, 4.91], [2.26, 1.71, 9.36], [0.75, 10.03, 8.54], [7.81, 0.73, 2.94], [1.64, 10.17, 0.66], [8.47, 1.28, 8.56], [6.66, 9.9, 8.18], [1.92, 1.57, 2.79], [1.27, 2.26, 1.82], [9.04, 4.05, 6.75], [6.03, 4.55, 4.54], [7.08, 1.59, 6.63], [8.86, 1.47, 2.23], [0.13, 2.39, 5.65], [3.02, 9.16, 5.53], [2.33, 6.04, 10.15], [7.21, 5.08, 5.15], [2.39, 3.18, 9.27], [5.31, 3.4, 1.57], [6.51, 2.75, 2.14], [1.4, 1.16, 8.2], [2.28, 7.46, 0.43], [8.47, 9.76, 1.04], [1.37, 5.69, 2.86], [9.21, 6.91, 9.35], [8.11, 9.26, 9.92], [0.3, 4.78, 2.37], [0.37, 2.37, 8.08], [10.07, 1.45, 0.15], [7.82, 4.12, 5.95], [9.54, 6.56, 3.43], [4.66, 7.97, 6.79], [4.77, 0.37, 6.77], [5.42, 0.56, 3.12], [6.97, 2.72, 5.6], [0.2, 3.39, 2.1], [0.75, 9.43, 6.17], [0.17, 9.38, 7.48], [0.45, 7.03, 9.28], [0.31, 8.49, 5.21], [6.2, 8.58, 8.64], [7.06, 8.12, 9.81], [1.33, 1.46, 0.52], [7.71, 5.82, 0.73], [2.16, 2.11, 4.09], [6.48, 1.42, 2.68], [9.01, 2.9, 2.26], [1.29, 7.82, 4.39], [9.13, 8.08, 5.23], [3.17, 5.07, 0.5], [6.7, 8.71, 2.61], [3.33, 3.73, 10.12], [5.67, 9.36, 3.33], [4.66, 1.66, 10.05], [0.72, 4.88, 8.28], [1.07, 9.42, 9.79], [7.74, 0.15, 8.94], [6.21, 0.56, 7.12], [7.36, 6.44, 4.47], [4.31, 9.17, 6.26], [5.69, 5.12, 3.34], [8.4, 7.97, 9.31], [1.23, 5.86, 9.16], [0.79, 6.76, 3.52], [6.64, 7.35, 2.19], [2.78, 5.32, 3.01], [3.55, 1.97, 4.26]], "H": [[5.57, 1.11, 0.07], [5.77, 6.64, 0.45], [9.4, 6.07, 7.25], [3.76, 3.9, 4.94], [5.36, 6.69, 8.34], [9.65, 8.57, 7.65], [4.55, 1.05, 5.95], [4.12, 7.11, 6.4], [3.24, 5.86, 3.83], [6.62, 7.11, 4.95], [7.57, 2.39, 4.74], [3.41, 7.58, 4.15], [4.88, 8.77, 3.76], [1.92, 3.5, 7.28], [8.45, 8.52, 5.95], [3.86, 7.9, 1.86], [9.35, 4.85, 10.07], [2.75, 4.27, 3.34], [2.53, 1.78, 6.49], [7.99, 0.58, 4.02]]}}, "density": {"method": "It's an input.", "g_per_cm3": 1.87}, "pressure": {"method": "The static pressure at that density, in r²SCAN+rVV10 by our DFT code.", "known_error": "It was within 1.5 GPa of VASP's in 19 films. It depends on the quench, and isn't a prediction of a deposited film's stress.", "gpa": -0.8}, "thermal_conductivity": {"method": "Calculated by the harmonic theory of Allen and Feldman, in r²SCAN+rVV10 without spin, by our plane-wave PAW DFT code. That relaxed the cell's atoms again at its volume, to 0.003 eV/Å, and found its force constants by perturbation theory, at 500 eV and the k-point (¼, ¼, ¼). They were interpolated to 4×4×4 wavevectors. The long-ranged forces of the Born charges are left out in this cell, where the filled and empty levels at that k-point, which may be a defect's, lie within 0.5 eV, and the levels there are smeared by 0.05 eV. A mode's diffusivity sums its couplings to the others by the heat flux, and we gave that sum's delta function a Gaussian's standard deviation of 2.5 meV, which is four spacings of the lower half of the modes. The modes have Bose–Einstein statistics, and the structure is frozen at every temperature. Anharmonicity, the long free paths of sound waves, any electrons' heat and a film's interfaces are left out.", "known_error": "It failed its check, and can read far too low. For 17 films of silicon nitride, silicon and carbon at room temperature, it gave a median 0.7 of the measured value, and 0.4 to 1.0 for eight in ten. It told them apart no better than one constant does. Hydrogenated silicon came out at a third of the measured value, and a bulk diamond-like carbon at under a tenth. Three carbon films read 0.8 to 1.5 at room temperature, and 0.4 to 0.9 at 100 K.", "cautions": ["Some of these results are doubtful; see the notes after them."], "at_300_k_w_per_m_k": 1.27, "along_x_y_and_z_at_300_k_w_per_m_k": [1.43, 1.36, 1.01], "by_temperature_w_per_m_k": {"100 K": 0.365, "150 K": 0.627, "200 K": 0.872, "250 K": 1.09, "300 K": 1.27, "400 K": 1.54, "500 K": 1.73, "600 K": 1.85}, "notes_on_the_results": {"cautions": ["In this cell, halving or doubling the Gaussian changes the value at 100 K by 11%."]}}, "notes_on_the_results": {"remarks": ["1 of the 6 melts ended with crystallites or stacked layers, and is left out."]}, "run_times": ["r²SCAN+rVV10 relaxation, perturbation theory and Allen–Feldman sums in our DFT code (117 atoms): 482 s on 16 vCPUs (AMD EPYC)."]}